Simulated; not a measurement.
{"formula": "Ba2TiO4", "space_group": "P2_1/c", "property": "electronic permittivity and Born charges", "method": {"name": "HSE06 perturbation theory, with the ions held, on the structure from r²SCAN", "program": "dft", "known_error": "In our tests of HSE06 on 19 crystals without moments, the electronic permittivity was typically 2% from the measured one, and at worst 35% too low."}, "notes": ["The indices and the reflectance, at normal incidence, hold well below the gap and above the vibrations, and the polarisability is by Clausius and Mossotti's relation. A single permittivity is a mean over directions, and the single index and the reflectance follow from the mean electronic permittivity. The principal indices are listed lowest first, and the birefringence is their spread.", "Tensors have x along a and y in the plane of a and b, and a Born tensor is that of the atom at its site's listed position, with a row for each direction of the field. An element's sites are numbered in the structure's order.", "The structure's stability wasn't tested in HSE06.", "The remaining notes are on the crystal's structure and ground state.", "In a wide-gap oxide of Ti, V, Nb, Ta, Mo or W, the gap in r²SCAN is typically 0 to 15% below the measured edge of absorption, by our tests."], "values": {"electronic_permittivity": 3.46, "refractive_index": 1.86, "principal_refractive_indices": [1.836, 1.866, 1.882], "birefringence": 0.046, "reflectance_below_the_gap": 0.091, "electronic_polarisability_Å3_per_formula_unit": 13.4, "electronic_permittivity_tensor": [[3.47, 0, 0.03], [0, 3.54, 0], [0.03, 0, 3.38]], "born_charges_e": [{"site": "Ba1", "mean": 2.78, "tensor": [[2.73, 0.13, -0.13], [-0.03, 2.65, 0.05], [0.03, 0.18, 2.95]]}, {"site": "Ba2", "mean": 2.74, "tensor": [[2.68, 0.06, 0.13], [0.06, 3.12, 0], [-0.09, 0.07, 2.44]]}, {"site": "Ti", "mean": 3.38, "tensor": [[3.5, 0.01, 0.1], [0.03, 3.56, 0.05], [0.21, 0.01, 3.08]]}, {"site": "O1", "mean": -2.24, "tensor": [[-2.91, -0.61, 0.47], [-0.59, -2.06, 0.3], [0.45, 0.21, -1.75]]}, {"site": "O2", "mean": -2.2, "tensor": [[-1.84, 0.19, 0.27], [0.18, -1.94, -0.64], [0.23, -0.53, -2.81]]}, {"site": "O3", "mean": -2.21, "tensor": [[-1.39, 0.28, 0.06], [0.33, -3.69, 0.26], [0.07, 0.18, -1.54]]}, {"site": "O4", "mean": -2.26, "tensor": [[-2.77, -0.24, -0.89], [-0.2, -1.64, -0.31], [-0.9, -0.13, -2.36]]}]}, "measured": ["Measured: refractive index 1.954 (at 589 nm, greatest principal value).", "Measured: refractive index 1.891 (at 589 nm, least principal value)."], "structure": {"cell": {"a": 6.147, "b": 7.682, "c": 11.873, "beta": 117.45}, "sites": [["Ba", "4e", 0.0252, -0.0011, 0.3007], ["Ba", "4e", 0.3069, 0.1595, 0.0744], ["Ti", "4e", 0.3434, 0.72, 0.0828], ["O", "4e", 0.1425, 0.6754, 0.6375], ["O", "4e", 0.2591, 0.6813, 0.428], ["O", "4e", 0.2791, 0.0091, 0.5656], ["O", "4e", 0.3336, 0.2397, 0.8116]], "relaxed_in": "r²SCAN", "starting_structure": "a measured one from the Crystallography Open Database"}, "ground_state": {"method": "r²SCAN", "program": "dft", "energy_above_hull_meV_per_atom": 0, "magnetic_order": "none"}, "run_times": {"this_property": ["HSE06 single point (28 atoms, 6 k-points): 43 s on 16 vCPUs (AMD EPYC).", "HSE06 DFPT permittivity and Born charges with their ground state (28 atoms, 6 k-points): 4.4 min on 16 vCPUs (AMD EPYC).", "Together these used 82 vCPU-minutes."]}}